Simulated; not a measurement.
{"formula": "BaGa(BO3)F2", "space_group": "P6_3/m", "property": "phonon spectrum", "method": {"name": "harmonic phonons by finite displacements in r²SCAN", "program": "The DFT code for the forces and phonopy 4.13 for the interpolation, with our own scripts for the force constants and sums", "known_error": "In our tests of r²SCAN on insulators without moments, the highest optical frequency at Γ, without any longitudinal shift, was typically 1.3% from the measured one (91 crystals) and the entropy at 298 K 1.2% (62), with nine in ten within about 6 and 4%, but one soft polar mode was 30% too low."}, "notes": ["The force constants are from frozen waves at 8 distinct wavevectors, on a superlattice that is at least 16 Å across.", "The LO–TO splitting is from Born charges and ε∞ found by perturbation theory with r²SCAN.", "The optical frequencies at Γ are without the shift of the longitudinal modes.", "The sums over the modes are given whether or not the crystal survives to each temperature, and leave out anharmonicity and thermal expansion.", "An instability between the calculated wavevectors could be missed, as could a weak one to a uniform strain.", "The Debye temperature is that of a Debye spectrum with the same mean frequency, and can lie far from the usual one, which rests on the sound waves.", "The dispersion's lines are in the reciprocal axes of the conventional cell, and run from Γ up to the wave that doubles the primitive cell. A point with * is interpolated, which is least sure for the lowest branches, and can make a real mode imaginary. At ζ = 0 the longitudinal modes have their shift for that direction.", "The remaining notes are on the crystal's structure and ground state.", "The gap in r²SCAN is typically 20 to 30% too narrow, by our tests."], "structure": {"cell": {"a": 4.894, "c": 9.579}, "sites": [["Ba", "2b", 0, 0, 0], ["Ga", "2c", "1/3", "2/3", 0.25], ["B", "2d", "2/3", "1/3", 0.25], ["O", "6h", 0.3753, 0.0652, 0.25], ["F", "4f", "1/3", "2/3", 0.0457]], "relaxed_in": "r²SCAN", "starting_structure": "a measured one from the Crystallography Open Database"}, "values": {"has_imaginary_modes": false, "highest_frequency_cm-1": 1370, "optical_frequencies_at_gamma_cm-1": [76, 76, 101, 101, 111, 111, 119, 119, 125, 130, 130, 165, 165, 204, 204, 247, 247, 267, 296, 296, 313, 322, 322, 348, 377, 383, 383, 385, 385, 396, 419, 480, 486, 687, 713, 713, 714, 714, 716, 966, 967, 1280, 1280, 1282, 1282], "highest_longitudinal_frequency_at_gamma_cm-1": 1370, "frequencies_at_zone_boundary_cm-1": {"A": [47, 47, 47, 47, 70, 70, 108, 108, 108, 108, 146, 146, 146, 146, 150, 150, 226, 226, 226, 226, 311, 311, 311, 311, 314, 314, 360, 360, 384, 384, 384, 384, 443, 443, 485, 485, 714, 714, 714, 714, 716, 716, 967, 967, 1281, 1281, 1281, 1281], "M": [69, 77, 82, 86, 87, 102, 116, 116, 122, 128, 134, 140, 141, 148, 153, 153, 224, 251, 266, 274, 275, 279, 299, 308, 318, 322, 340, 348, 379, 381, 398, 401, 404, 407, 482, 485, 692, 696, 701, 705, 708, 709, 977, 977, 1299, 1306, 1343, 1357], "L": [80, 80, 84, 84, 88, 88, 115, 115, 125, 125, 131, 131, 153, 153, 153, 153, 235, 235, 262, 262, 280, 280, 309, 309, 318, 318, 342, 342, 380, 380, 397, 397, 412, 412, 483, 483, 693, 693, 703, 703, 709, 709, 977, 977, 1303, 1303, 1349, 1349]}, "dispersion_cm-1": {"(ζ, 0, 0)": {"ζ = 0": [0, 0, 0, 76, 76, 101, 101, 111, 119, 119, 125, 130, 130, 138, 165, 165, 204, 236, 247, 247, 267, 296, 296, 313, 321, 321, 348, 377, 383, 385, 385, 396, 419, 443, 480, 486, 687, 713, 714, 714, 716, 724, 966, 967, 1280, 1282, 1282, 1370], "ζ = 1/4*": [52, 55, 71, 79, 92, 100, 111, 113, 122, 123, 132, 139, 143, 149, 151, 160, 213, 242, 249, 257, 271, 284, 297, 313, 320, 321, 336, 346, 382, 384, 400, 413, 414, 425, 480, 487, 689, 706, 706, 708, 712, 718, 972, 972, 1290, 1293, 1317, 1366], "ζ = 1/2": [69, 77, 82, 86, 87, 102, 116, 116, 122, 128, 134, 140, 141, 148, 153, 153, 224, 251, 266, 274, 275, 279, 299, 308, 318, 322, 340, 348, 379, 381, 398, 401, 404, 407, 482, 485, 692, 696, 701, 705, 708, 709, 977, 977, 1299, 1306, 1343, 1357]}, "(ζ, ζ, 0)": {"ζ = 0": [0, 0, 0, 76, 76, 101, 101, 111, 119, 119, 125, 130, 130, 138, 165, 165, 204, 236, 247, 247, 267, 296, 296, 313, 321, 321, 348, 377, 383, 385, 385, 396, 419, 443, 480, 486, 687, 713, 714, 714, 716, 724, 966, 967, 1280, 1282, 1282, 1370], "ζ = 1/3": [78, 78, 85, 86, 96, 96, 111, 111, 121, 132, 134, 134, 140, 140, 150, 164, 230, 262, 262, 277, 277, 284, 300, 310, 310, 310, 310, 352, 390, 390, 396, 399, 406, 406, 487, 487, 693, 693, 694, 694, 708, 712, 979, 979, 1311, 1329, 1338, 1338], "ζ = 1/2": [69, 77, 82, 86, 87, 102, 116, 116, 122, 128, 134, 140, 141, 148, 153, 153, 224, 251, 266, 274, 275, 279, 299, 308, 318, 322, 340, 348, 379, 381, 398, 401, 404, 407, 482, 485, 692, 696, 701, 705, 708, 709, 977, 977, 1299, 1306, 1343, 1357]}, "(0, 0, ζ)": {"ζ = 0": [0, 0, 0, 76, 76, 101, 101, 111, 111, 119, 125, 130, 130, 159, 165, 165, 204, 204, 247, 247, 296, 296, 313, 316, 321, 321, 348, 377, 383, 383, 385, 385, 419, 463, 480, 486, 713, 713, 714, 714, 716, 717, 966, 967, 1280, 1280, 1282, 1282], "ζ = 1/4*": [24, 24, 37, 67, 67, 99, 104, 104, 110, 110, 135, 135, 139, 157, 159, 159, 211, 211, 240, 240, 301, 301, 313, 315, 319, 319, 352, 371, 384, 384, 385, 385, 427, 457, 482, 486, 714, 714, 714, 714, 716, 717, 966, 967, 1281, 1281, 1282, 1282], "ζ = 1/2": [47, 47, 47, 47, 70, 70, 108, 108, 108, 108, 146, 146, 146, 146, 150, 150, 226, 226, 226, 226, 311, 311, 311, 311, 314, 314, 360, 360, 384, 384, 384, 384, 443, 443, 485, 485, 714, 714, 714, 714, 716, 716, 967, 967, 1281, 1281, 1281, 1281]}}, "density_of_states": {"bin_width_cm-1": 100, "percent_of_modes": [11, 22, 13, 18, 11, 0, 4, 8, 0, 4, 0, 0, 2, 6]}, "mean_frequency_cm-1": 419, "mean_frequency_by_element_cm-1": {"Ba": 94, "Ga": 252, "B": 910, "O": 526, "F": 259}, "debye_temperature_of_the_mean_frequency_K": 804, "widest_gap_cm-1": 301, "branch_groups": [{"branches": 16, "range_cm-1": [0, 165], "kinetic_energy_percent": {"Ba": 37, "F": 26, "Ga": 18, "O": 18}}, {"branches": 18, "range_cm-1": [204, 463], "kinetic_energy_percent": {"F": 43, "O": 37, "Ga": 14}}, {"branches": 2, "range_cm-1": [479, 488], "kinetic_energy_percent": {"O": 75, "Ga": 19}}, {"branches": 6, "range_cm-1": [687, 724], "kinetic_energy_percent": {"O": 67, "B": 29}}, {"branches": 2, "range_cm-1": [966, 979], "kinetic_energy_percent": {"O": 99}}, {"branches": 4, "range_cm-1": [1280, 1370], "kinetic_energy_percent": {"B": 73, "O": 27}}], "zero_point_energy_meV_per_atom": 77.9, "vibrational_free_energy_meV_per_atom": {"50 K": 78, "100 K": 76, "200 K": 65, "298 K": 47, "600 K": -43, "1000 K": -214}, "vibrational_entropy_J_per_K_mol_atoms": {"50 K": 1.8, "100 K": 6.2, "200 K": 14.4, "298 K": 20.9, "600 K": 35.1, "1000 K": 46.9}, "isochoric_heat_capacity_J_per_K_mol_atoms": {"50 K": 3.9, "100 K": 8.8, "200 K": 14.8, "298 K": 18.0, "600 K": 22.2, "1000 K": 23.8}, "isochoric_specific_heat_at_298_K_J_per_g_K": 0.475, "mean_on_site_force_constant_N_per_m": {"Ba": 85, "Ga": 367, "B": 643, "O": 361, "F": 89}, "rms_displacement_along_one_axis_at_298_K_Å": {"Ba": 0.09, "Ga": 0.077, "B": 0.08, "O": 0.092, "F": 0.113}, "rms_displacement_along_one_axis_at_0_K_Å": {"Ba": 0.038, "Ga": 0.038, "B": 0.053, "O": 0.057, "F": 0.066}, "rms_displacement_by_axis_at_298_K_Å": {"Ba": {"c": 0.089, "perpendicular to c": 0.091}, "Ga": {"c": 0.087, "perpendicular to c": 0.071}, "B": {"c": 0.095, "perpendicular to c": 0.071}, "O": {"c": 0.119, "perpendicular to c": 0.075}, "F": {"c": 0.093, "perpendicular to c": 0.121}}}, "ground_state": {"method": "r²SCAN", "program": "dft", "energy_above_hull_meV_per_atom": 0, "magnetic_order": "none"}, "notes_on_the_results": {"notes": ["The zone's boundary is listed only where a wave doubles the cell. The softest mode there has 54% of its kinetic energy on Ba, 19% on Ga, 13% on O and 11% on F, and moves the atoms mostly perpendicular to c. Ba moves furthest."]}, "run_times": {"this_property": ["r²SCAN single point (16 atoms, 144 k-points): 15 s on 4 vCPUs (AMD EPYC).", "r²SCAN single point, 16 runs: from 9 s (16 atoms, 144 k-points) to 24 s (32 atoms, 72 k-points) on 16 vCPUs (AMD EPYC), summing to 3.9 min.", "r²SCAN single point, 72 runs: from 17 s (32 atoms, 72 k-points) to 71 s (96 atoms, 24 k-points) on 16 vCPUs (AMD EPYC), summing to 46 min.", "r²SCAN DFPT permittivity and Born charges with their ground state (16 atoms, 75 k-points, further k-points of its own for the field's response): 8 s on 16 vCPUs (AMD EPYC).", "phonopy, phonon spectrum and thermal properties from given force constants (16 atoms): 5 s on 4 vCPUs (AMD EPYC).", "phonopy, phonon density of states from given force constants (16 atoms): 5 s on 4 vCPUs (Intel Xeon).", "phonopy, phonon dispersion from given force constants (16 atoms): 2 s on 4 vCPUs (AMD EPYC).", "Together these used 13 vCPU-hours."]}}